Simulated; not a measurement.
{"formula": "KSmP4O12", "space_group": "C2/c", "property": "refractive index and optical absorption", "method": {"name": "r²SCAN by independent particles, moved to HSE06's gap, without excitons, local fields, phonons or spin–orbit coupling", "program": "our DFT code"}, "notes": ["The 4f electrons of Sm are held in the core, so every transition from or to them is missing, and the real crystal can absorb light below these onsets.", "The onsets share the error of HSE06's gap. In our tests on 19 crystals other than halides to which it gave over 6 eV, HSE06 missed the measured gap, mostly an edge of absorption, by 0.65 eV on average, and was usually too narrow.", "The remaining notes are on the crystal's structure and ground state.", "Sm is calculated as trivalent, with its 4f electrons held in the core, so their moment and levels are left out. Its PAW file is pslibrary's, regenerated with an added f projector that was set by agreement with VASP.", "Sm's empty 4f level may really lie below the conduction band, and narrow the gap.", "The gap in r²SCAN is usually too narrow, unless a real 4f level lies inside it."], "values": {"refractive_index_at_long_wavelengths": 1.6, "electronic_permittivity": 2.57, "refractive_index_at_589_nm": 1.62, "refractive_index_at_589_nm_by_polarisation": {"along b": 1.6, "at 8° from a": 1.61, "nearly perpendicular to the ab plane": 1.63}, "birefringence_at_long_wavelengths": 0.028, "birefringence_at_589_nm": 0.029, "abbe_number": 79, "onset_of_direct_absorption_at_1_per_μm_eV": 8.03, "onset_above_band_gap_eV": 0.58, "onset_of_direct_absorption_at_10_per_μm_eV": 8.79, "direct_absorption_at_589_nm_per_μm": 0, "efficiency_of_an_ideal_solar_cell_0.5_μm_thick_by_direct_absorption_percent": 0.0}, "structure": {"cell": {"a": 7.866, "b": 12.402, "c": 10.566, "beta": 110.7}, "sites": [["K", "4e", 0, 0.1838, 0.25], ["Sm", "4e", 0, 0.8804, 0.25], ["P", "8f", 0.0422, 0.3287, 0.9996], ["P", "8f", 0.2172, 0.4772, 0.4402], ["O", "8f", 0.0595, 0.2437, 0.5974], ["O", "8f", 0.0691, 0.4278, 0.9132], ["O", "8f", 0.0932, 0.3728, 0.4281], ["O", "8f", 0.151, 0.0135, 0.4184], ["O", "8f", 0.2112, 0.2988, 0.1133], ["O", "8f", 0.2192, 0.0259, 0.6757]], "relaxed_in": "r²SCAN", "starting_structure": "a measured one from the Crystallography Open Database"}, "ground_state": {"method": "r²SCAN", "program": "our DFT code", "energy_above_hull_meV_per_atom": 0, "magnetic_order_without_4f_moments": "none"}, "notes_on_the_results": {"notes": ["Every transition is moved up by 1.16 eV, which makes the least direct gap 7.45 eV, as in HSE06. That is also its band gap.", "The transition across r²SCAN's least direct gap, at Γ, is forbidden or nearly so: its Kane energy 2|p|²/m is under 0.01 eV. The first transition at that point whose mean Kane energy is 1 eV or more lies 1.03 eV higher.", "Direct absorption that is under 1 per μm, but can still matter in a thick piece, begins at the least direct gap of 7.45 eV.", "Some polarisation reaches 1 per μm at 8.00 eV, and at 8.44 eV all of them do, a spread of 0.44 eV. The first polarisation lies perpendicular to the ab plane and the last perpendicular to the bc plane, 69° apart. In between, the strongest absorption falls back to 1.8 per μm, at 8.35 eV.", "Up to 14 eV, the mean ε₂, smoothed, has a peak of 3.2 at 11.4 eV."], "on_the_method": {"known_error": "We have no test with 4f electrons held in the core, and in our tests on 54 other crystals with direct gaps over 1.2 eV, it missed the refractive index measured below the gap by 3% on average."}}, "run_times": {"this_property": ["Our DFT code, HSE06 single point with band energies (36 atoms, 12 k-points, bands at 4 k-points): 2.4 min on 16 vCPUs (AMD EPYC).", "Our DFT code, r²SCAN single point with independent-particle optics, 2 runs (36 atoms, 45 k-points): 22 s (1 k-point for the optics, 83 empty bands) and 5.2 min (122 empty bands) on 16 vCPUs (AMD EPYC).", "Together these used 2.1 vCPU-hours."]}}